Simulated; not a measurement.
{"formula": "SrAlSn", "space_group": "P-6m2", "property": "relaxed structure and formation energy", "method": {"name": "r²SCAN", "program": "dft", "known_error": "On alloys and other crystals with few anions or none in our tests, it missed measured formation enthalpies by 0.05 eV per atom and volumes by 1.5% on average. Its competing phases and elements may have used any of our builds. Put on one zero, their energies agreed within 0.13 meV per atom in nine of ten, but about one magnetic run in fifty ended in another state."}, "notes": ["A learned potential took the relaxation's first steps, and DFT finished it. No distortion of lower symmetry was looked for, except any that an order of spins or orbitals brings, so the crystal may be unstable against one.", "The values with spin–orbit coupling rest on a further run, with no atom moved. All the others leave it out.", "The hull is built from a list of measured and predicted phases of these elements, in the same method. Most of those were relaxed by a learned potential and then loosely by DFT, which in a few left the potential's cell as it was.", "The states at the Fermi level are averaged over about 0.1 eV.", "A label such as Sr1 counts that element's sites, in the structure's order.", "The formation energy is relative to fcc Sr (ferromagnetic in r²SCAN, unlike the real metal; the moments lower that metal by about 8 meV per Sr atom), fcc Al and grey Sn.", "r²SCAN puts grey tin, the reference for Sn, about 0.1 eV per atom too far below white tin, the metal (against the real difference in Mehl et al., arXiv:2010.07168). So a metal's formation energy can be about 0.1 eV too high for each Sn atom, as our fit to measured intermetallics also finds, with a wide scatter. That changes its energy above the hull only where elemental Sn is a competing phase."], "structure": {"cell": {"a": 4.58, "c": 14.464}, "sites": [["Sr", "1a", 0, 0, 0], ["Sr", "2g", 0, 0, 0.3311], ["Al", "1d", "1/3", "2/3", 0.5], ["Al", "2i", "2/3", "1/3", 0.1336], ["Sn", "1f", "2/3", "1/3", 0.5], ["Sn", "2h", "1/3", "2/3", 0.1781]], "relaxed_in": "r²SCAN", "before_relaxation": {"source": "a calculated one from the Alexandria database", "space_group": "P-6m2", "cell": {"a": 4.614, "c": 14.302}, "sites": [["Sr", "1a", 0, 0, 0], ["Sr", "2g", 0, 0, 0.3303], ["Al", "1d", "1/3", "2/3", 0.5], ["Al", "2i", "2/3", "1/3", 0.128], ["Sn", "1f", "2/3", "1/3", 0.5], ["Sn", "2h", "1/3", "2/3", 0.1775]]}}, "values": {"formation_energy_eV_per_atom": -0.509, "energy_above_hull_meV_per_atom": 21, "cohesive_energy_eV_per_atom": 3.39, "band_gap_eV": 0.0, "states_at_fermi_level_per_eV_per_atom": 0.32, "unenhanced_sommerfeld_coefficient_mJ_per_K2_per_mol_of_atoms": 0.75, "density_g_per_cm3": 4.42, "volume_Å3_per_atom": 29.19, "magnetic_order": "none", "formation_energy_with_spin_orbit_eV_per_atom": -0.509, "band_gap_with_spin_orbit_eV": 0.0, "states_at_fermi_level_with_spin_orbit_per_eV_per_atom": 0.32, "dimensions_of_bonding": 3, "is_polar": false, "nearest_neighbours_Å": {"Al–Sn": 2.64, "Sr–Al": 3.28, "Sr–Sn": 3.45}, "neighbours": {"Sr1": "6 Al at 3.28 Å and 6 Sn at 3.69 Å", "Sr2": "6 Sn (3 at 3.45 and 3 at 3.60 Å) and 6 Al (3 at 3.60 and 3 at 3.89 Å)", "Al1": "3 Sn at 2.64 Å and 6 Sr at 3.60 Å", "Al2": "3 Sn at 2.72 Å, 6 Sr (3 at 3.28 and 3 at 3.89 Å) and 1 Al at 3.87 Å", "Sn1": "3 Al at 2.64 Å and 6 Sr at 3.60 Å", "Sn2": "3 Al at 2.72 Å and 6 Sr (3 at 3.45 and 3 at 3.69 Å)"}, "lowest_mixture_of_other_formulas": [{"formula": "SrSn", "space_group": "Cmcm", "share_of_atoms": 0.667, "formation_energy_eV_per_atom": -0.795, "structure_is_from": "the Materials Project"}, {"formula": "Al", "share_of_atoms": 0.333}], "energy_above_that_mixture_meV_per_atom": 21}, "notes_on_the_results": {"notes": ["Another structure of this formula, one built by analogy with a form of SrGaSn, in space group P6_3/mmc, lies 20 meV per atom below the crystal. That structure has a formation energy of −0.529 eV per atom and 28.7 Å³ per atom, and is listed with 12 atoms in its primitive cell. On its own mesh of k-points, that structure's gap is zero in r²SCAN.", "No moments survive from a start with parallel spins."]}, "run_times": {"relaxation_and_ground_state": ["The learned potential PET-MAD, first guess at the structure, which DFT may not use (9 atoms): 11 s on 4 vCPUs (Intel Xeon).", "r²SCAN single point, 4 runs (9 atoms): from 12 s (192 k-points, light settings) to 22 s (484 k-points) on 4 vCPUs (Intel Xeon), summing to 67 s.", "r²SCAN relaxation (9 atoms, 192 k-points, 5 steps): 23 s on 4 vCPUs (Intel Xeon).", "r²SCAN single point with band energies (9 atoms, 243 k-points, bands at 90 k-points): 18 s on 16 vCPUs (Intel Xeon).", "r²SCAN single point with density of states (9 atoms, 98 k-points, 784-point k-mesh for the density of states): 28 s on 4 vCPUs (Intel Xeon).", "r²SCAN+SOC single point with density of states (9 atoms, 98 k-points, 784-point k-mesh for the density of states): 38 s on 16 vCPUs (Intel Xeon).", "Together these used 24 vCPU-minutes."]}}